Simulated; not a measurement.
{"formula": "KLiRuF6", "space_group": "P312", "property": "magnetic ground state among collinear orders", "method": {"name": "r²SCAN", "program": "dft", "known_error": "On insulators without a U in our tests, it told rightly whether a magnet has a net moment or is an antiferromagnet in 124 of 135, missed measured ordered moments by 0.4 μB on average, and gave an order to 9 of 22 that really have none. Its competing phases and elements may have used any of our builds. Put on one zero, their energies agreed within 0.13 meV per atom in nine of ten, but about one magnetic run in fifty ended in another state."}, "notes": ["The moments are spins alone, and a site's is that within a sphere whose radius is about 0.4 of its atom's shortest bond. That holds only a third to three quarters of a 4d or 5d ion's spin."], "caution": "Some of these results are doubtful; see the notes after them.", "structure": {"cell": {"a": 5.243, "c": 5.748}, "sites": [["K", "1a", 0, 0, 0], ["Li", "1d", "1/3", "2/3", 0.5], ["Ru", "1f", "2/3", "1/3", 0.5], ["F", "6l", 0.373, 0.014, 0.6844]], "relaxed_in": "r²SCAN", "starting_structure": "a calculated one from the Alexandria database"}, "values": {"magnetic_order": "ferromagnetic", "kind_of_order_is_decided_in_this_method": false, "net_moment_μB_per_formula_unit": 2.0, "magnetisation_T": 0.17, "site_moments_μB": {"Ru": 1.2, "F": 0.06}, "list_of_orders": [{"order": "spins opposed in none of the Ru–Ru pairs at 5.24 Å and all at 5.75 Å", "energy_meV_per_magnetic_atom": 0.0}, {"order": "parallel spins", "energy_meV_per_magnetic_atom": 0}, {"order": "spins opposed in 2/3 of the Ru–Ru pairs at 5.24 Å and none at 5.75 Å", "energy_meV_per_magnetic_atom": 0.1}, {"order": "spins opposed in 2/3 of the Ru–Ru pairs at 5.24 Å and all at 5.75 Å", "energy_meV_per_magnetic_atom": 0.1}]}, "ground_state": {"method": "r²SCAN", "program": "dft", "energy_above_hull_meV_per_atom": 20}, "notes_on_the_results": {"notes": ["By their coarse meshes of k-points, the list's energies can be several meV off.", "The lowest orders that were compared lie within 1 meV per magnetic atom of each other, so in this method the crystal would order only below about 10 K, if at all, unless other pairs of spins couple more strongly.", "The magnetic order is undecided, since the lowest states are too close to rank with confidence. One of them has opposed spins and no net moment, and the values are for another.", "This is the lowest state found from five collinear starts. The list's distances and energies, per Ru, are from rougher runs with fewer k-points, on the structure relaxed from parallel spins. With the full k-points, and relaxed only where that promised a gain, the best other state lies within 0.1 meV per Ru of it. The list leaves out the state without moments, which lies at +1087.", "Without a U, the gap in r²SCAN of a compound with moments on an open d shell can be several times too narrow.", "The ground state leaves out spin–orbit coupling, which is strong on Ru, and can change or remove the moments, and with them the order and any gap."]}}